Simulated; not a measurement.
{"formula": "Rb2SrPaS4", "space_group": "P2/m", "property": "band gap", "method": {"name": "HSE06, without phonons or spin–orbit coupling", "program": "dft", "known_error": "We have no test on such magnets, and in our tests on four magnetic dioxides of actinides HSE06 missed the measured gap by 0.3 eV on average."}, "notes": ["The least direct gap is taken within one spin.", "Spin–orbit coupling, which is left out, splits a partly filled f shell, and may change this gap markedly.", "Coordinates of k are in the reciprocal axes of the conventional cell.", "The remaining notes are on the crystal's structure and ground state.", "Few compounds of Pa have been made, so a missing competing phase is likelier than usual.", "A partly filled 5f shell has several states in r²SCAN, and a calculation can end in one that is up to 0.1 eV per atom above the lowest, with another gap and another ranking of the magnetic orders.", "r²SCAN puts the filled 5f levels of protactinium too high and the empty ones too low, so the real gap may be much wider than r²SCAN's.", "r²SCAN+rVV10 can choose the wrong magnetic order, or give one to a crystal that really has none."], "caution": "The crystal's structure or ground state is in some doubt; see the notes after the results.", "values": {"band_gap_eV": 1.95, "gap_type": "indirect", "valence_top_at": "zone-boundary point k = (0.5, 0.5, −0.5)", "conduction_bottom_at": "Γ", "least_direct_gap_eV": 2.1, "least_direct_gap_at": "Γ", "band_gap_with_spin_orbit_eV": null}, "structure": {"cell": {"a": 7.355, "b": 4.233, "c": 7.968, "beta": 107.75}, "sites": [["Rb", "1a", 0, 0, 0], ["Rb", "1e", 0.5, 0.5, 0], ["Sr", "1f", 0, 0.5, 0.5], ["Pa", "1g", 0.5, 0, 0.5], ["S", "2m", 0.2592, 0, 0.6995], ["S", "2n", 0.2864, 0.5, 0.3032]], "relaxed_in": "r²SCAN+rVV10", "starting_structure": "a calculated one from the Alexandria database"}, "ground_state": {"method": "r²SCAN+rVV10", "program": "dft", "energy_above_hull_meV_per_atom": 0, "band_gap_eV": 0.62, "band_gap_with_spin_orbit_eV": 0.47, "magnetic_order": "ferromagnetic", "kind_of_order_is_decided_in_this_method": false}, "notes_on_the_results": {"notes": ["Both edges belong to the majority spin.", "HSE06 with spin–orbit coupling isn't set up here for magnets. The change that the coupling makes in r²SCAN+rVV10 would leave a gap of 1.80 eV, but what it does to this partly filled shell there needn't hold in HSE06.", "The remaining notes are on the crystal's structure and ground state.", "The ground state's moments on protactinium are the spins alone, without the orbital moments that spin–orbit coupling brings. The real moments on protactinium, and their order, may be quite different, or they may vanish.", "The magnetic order is undecided, since the lowest states are too close to rank with confidence.", "The magnetic order is in doubt, since the runs that ranked the orders may have filled the orbitals differently."]}, "run_times": {"this_property": ["HSE06 single point with band energies, 2 runs (8 atoms, 45 k-points, bands at 10 k-points, spin-polarised): 4.0 to 5.2 min each on 16 vCPUs (Intel Xeon).", "PBEsol+U single point, 3 runs (8 atoms, 12 k-points, spin-polarised): 6 to 28 s each on 4 vCPUs (Intel Xeon), summing to 51 s.", "PBEsol+U search for the lowest filling of the orbitals (8 atoms, 12 k-points, spin-polarised, light settings): 50 s on 4 vCPUs (Intel Xeon).", "Together these used 2.6 vCPU-hours."]}}